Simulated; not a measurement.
{"formula": "Ca4Al2(CO3)(OH)12·5H2O", "space_group": "P1", "property": "orbital make-up of the electronic states", "method": {"name": "r²SCAN+rVV10, with Löwdin's projections of the states", "program": "our DFT code", "known_error": "In our tests on 61 crystals, our DFT code and VASP agreed within 0.05 eV on a centre and 1 point on a share nine times in ten, but another choice of orbitals often changes a share by 10 to 60% of itself, and typically moves a centre by 0.1 eV, or by 0.3 for an early metal's d and 0.7 for a metal's p."}, "notes": ["Our DFT code projects the states on free atoms' orbitals, made orthogonal by Löwdin's method, and our own script averages over energy, so counts and shares are approximate.", "A shell's centre is the mean energy of the middle 80% of its filled states, over all its element's atoms, and its marks are the means around their 10% and 90% points. Its count includes its share of the bonds, so a formally empty shell has one too.", "What a shell has below the lowest energy that is counted, as in the 2s bands of N, O and F, is left out, so its count can be short.", "Energies are from the valence-band top, and states are counted down to −12 eV. A shell may have gaps between its marks, so its centre is a mean and needn't be a level. Weight in a distant band can pull a mark far out, and the centre too.", "The shares of the highest filled and the lowest empty state are means over any states that are degenerate with them. Those within 0.3 eV can differ, since a flatter band nearby can outweigh that state.", "The empty d shell of Ca is projected on for the shares, and not for the counts.", "The d shell of Ca is wide enough to take in part of the neighbours' states, so its weight in the filled states can be too high.", "The remaining notes are on the crystal's structure and ground state.", "The gap in r²SCAN+rVV10 is typically 20 to 30% too narrow, by our tests."], "caution": "Some of these results are doubtful; see the notes after them.", "values": {"filled_shells": {"Al 3p": {"electrons_per_atom": 0.7, "centre_eV": -3.99, "lower_mark_eV": -5.9, "upper_mark_eV": -1.8}, "H 1s": {"electrons_per_atom": 0.3, "centre_eV": -6.14, "lower_mark_eV": -8.1, "upper_mark_eV": -3.9}, "C 2p": {"electrons_per_atom": 1.4, "centre_eV": -5.68, "lower_mark_eV": -7.2, "upper_mark_eV": -4.1}, "O 2p": {"electrons_per_atom": 5.1, "centre_eV": -2.73, "lower_mark_eV": -6.6, "upper_mark_eV": -0.6}}, "shares_within_0.3_eV_of_the_valence_band_top_percent": {"O 2p": 97, "Ca 3d": 1, "H 1s": 1, "the rest": 1}, "shares_within_0.3_eV_of_the_conduction_band_bottom_percent": {"H 1s": 39, "O 2p": 6, "Ca 3d": 1, "Al 3p": 1, "the rest": 53}, "shares_of_the_highest_filled_state_percent": {"O 2p": 98, "H 1s": 1, "the rest": 1}, "shares_of_the_lowest_empty_state_percent": {"H 1s": 38, "O 2p": 4, "Ca 3d": 1, "the rest": 57}}, "structure": {"cell": {"a": 5.716, "b": 8.35, "c": 9.65, "alpha": 65.93, "beta": 82.24, "gamma": 81.07}, "sites": [["Ca", "1a", 0, 0, 0], ["Ca", "1a", 0.0386, 0.239, 0.611], ["Ca", "1a", 0.5039, 0.5049, 0.4966], ["Ca", "1a", 0.5454, 0.7385, 0.1036], ["Al", "1a", 0.0262, 0.6182, 0.3017], ["Al", "1a", 0.5173, 0.1233, 0.8056], ["H", "1a", -0.0051, 0.5984, 0.8359], ["H", "1a", 0.0025, 0.6216, 0.5596], ["H", "1a", 0.0545, 0.6339, 0.0329], ["H", "1a", 0.0825, 0.2534, 0.121], ["H", "1a", 0.1911, 0.3427, 0.8411], ["H", "1a", 0.2098, 0.878, 0.2984], ["H", "1a", 0.2428, 0.1244, 0.3372], ["H", "1a", 0.2581, 0.6175, 0.7777], ["H", "1a", 0.312, 0.8334, 0.5721], ["H", "1a", 0.3459, 0.3963, 0.2669], ["H", "1a", 0.361, 0.8599, 0.8031], ["H", "1a", 0.4692, 0.4863, 0.9784], ["H", "1a", 0.5092, 0.1275, 0.2949], ["H", "1a", 0.5431, 0.1322, 0.5371], ["H", "1a", 0.4864, 0.1034, 0.0769], ["H", "1a", 0.5804, 0.7617, 0.6176], ["H", "1a", 0.6811, 0.3903, 0.8], ["H", "1a", 0.7212, 0.4089, 0.0355], ["H", "1a", 0.7095, 0.8374, 0.3437], ["H", "1a", 0.8377, 0.9098, 0.7586], ["H", "1a", 0.849, 0.3566, 0.308], ["H", "1a", 0.8803, 0.147, 0.2315], ["C", "1a", 0.9028, 0.945, 0.5038], ["O", "1a", 0.0891, 0.5498, 0.508], ["O", "1a", 0.1004, 0.006, 0.4983], ["O", "1a", 0.1538, 0.5522, 0.8683], ["O", "1a", 0.1774, 0.8315, 0.2277], ["O", "1a", 0.2075, 0.2311, 0.83], ["O", "1a", 0.3368, 0.5085, 0.2762], ["O", "1a", 0.3587, 0.1808, 0.2499], ["O", "1a", 0.3689, 0.9094, 0.8763], ["O", "1a", 0.4209, 0.7248, 0.6188], ["O", "1a", 0.4538, 0.1919, 0.5977], ["O", "1a", 0.5838, 0.053, 0.0117], ["O", "1a", 0.6257, 0.5186, 0.9755], ["O", "1a", 0.6662, 0.3372, 0.7303], ["O", "1a", 0.7158, 0.733, 0.3225], ["O", "1a", 0.7636, 0.0273, 0.3957], ["O", "1a", 0.8265, 0.0106, 0.7854], ["O", "1a", 0.8462, 0.8053, 0.6168], ["O", "1a", 0.8751, 0.4059, 0.378], ["O", "1a", 0.9253, 0.2227, 0.1223], ["O", "1a", 0.9588, 0.687, 0.0968]], "relaxed_in": "r²SCAN+rVV10", "starting_structure": "a measured one from the Crystallography Open Database"}, "ground_state": {"method": "r²SCAN+rVV10", "program": "our DFT code", "energy_above_hull_meV_per_atom": 0, "magnetic_order": "none"}, "notes_on_the_results": {"notes": ["The rest of the states lies in shells that aren't named, such as most elements' outer s, or in no orbital, as between the atoms. At the conduction-band bottom it is so large that the named shells are a poor description. Most metals' empty p shells aren't projected on, so their neighbours' counts and shares take in part of that weight."]}, "run_times": {"this_property": ["Our DFT code, r²SCAN+rVV10 single point with density of states, 2 runs (49 atoms, 60 k-points, 560-point k-mesh for the density of states): 3.7 to 3.8 min each on 16 vCPUs (AMD EPYC).", "Of these, the runs added for the analysis of the shells (methods run: r²SCAN+rVV10) used 60 vCPU-minutes.", "Of these, the runs added for the analysis of the band edges (methods run: r²SCAN+rVV10) used 60 vCPU-minutes.", "A calculation may also rest on runs that weren't added for it."]}}